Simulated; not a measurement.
{"formula": "Ta5Ru6Cu", "space_group": "Immm", "property": "relaxed structure and formation energy", "method": {"name": "r²SCAN", "program": "dft", "known_error": "On alloys and other crystals with few anions or none in our tests, it missed measured formation enthalpies by 0.05 eV per atom and volumes by 1.5% on average. Its competing phases and elements may have used any of our builds. Put on one zero, their energies agreed within 0.13 meV per atom in nine of ten, but about one magnetic run in fifty ended in another state."}, "notes": ["A learned potential took the relaxation's first steps, and DFT finished it. No distortion of lower symmetry was looked for, except any that an order of spins or orbitals brings, so the crystal may be unstable against one.", "The values with spin–orbit coupling rest on a further run, with no atom moved. All the others leave it out.", "The hull is built from a list of measured and predicted phases of these elements, in the same method. Most of those were relaxed by a learned potential and then loosely by DFT, which in a few left the potential's cell as it was.", "In our tests the cohesive energies of 22 transition metals missed by 0.4 eV per atom on average, and a compound carries its elements' errors in proportion.", "The states at the Fermi level are averaged over about 0.1 eV.", "A label such as Ta1 counts that element's sites, in the structure's order.", "The formation energy is relative to bcc Ta, hcp Ru and fcc Cu.", "Our list of phases has no other structure of this formula, so none was compared."], "structure": {"cell": {"a": 4.412, "b": 6.256, "c": 13.212}, "sites": [["Ta", "2a", 0, 0, 0], ["Ta", "4i", 0, 0, 0.3406], ["Ta", "4j", 0.5, 0, 0.1651], ["Ru", "4h", 0, 0.251, 0.5], ["Ru", "8l", 0, 0.2489, 0.1691], ["Cu", "2d", 0.5, 0, 0.5]], "relaxed_in": "r²SCAN", "before_relaxation": {"source": "a calculated one from the Alexandria database", "space_group": "Immm", "cell": {"a": 4.433, "b": 6.347, "c": 13.288}, "sites": [["Ta", "2a", 0, 0, 0], ["Ta", "4i", 0, 0, 0.341], ["Ta", "4j", 0.5, 0, 0.1651], ["Ru", "4h", 0, 0.2519, 0.5], ["Ru", "8l", 0, 0.2486, 0.1695], ["Cu", "2d", 0.5, 0, 0.5]]}}, "values": {"formation_energy_eV_per_atom": -0.377, "energy_above_hull_meV_per_atom": 6, "cohesive_energy_eV_per_atom": 7.17, "band_gap_eV": 0.0, "states_at_fermi_level_per_eV_per_atom": 0.55, "unenhanced_sommerfeld_coefficient_mJ_per_K2_per_mol_of_atoms": 1.29, "density_g_per_cm3": 14.34, "volume_Å3_per_atom": 15.19, "magnetic_order": "none", "formation_energy_with_spin_orbit_eV_per_atom": -0.387, "band_gap_with_spin_orbit_eV": 0.0, "states_at_fermi_level_with_spin_orbit_per_eV_per_atom": 0.54, "dimensions_of_bonding": 3, "is_polar": false, "nearest_neighbours_Å": {"Ta–Ru": 2.63, "Ru–Cu": 2.71}, "neighbours": {"Ta1": "8 Ru (4 at 2.70 and 4 at 2.72 Å), 4 Ta at 3.10 Å and 2 Cu at 3.13 Å", "Ta2": "8 Ru (2 at 2.63, 4 at 2.71 and 2 at 2.75 Å), 2 Cu at 3.05 Å and 4 Ta (2 at 3.13 and 2 at 3.20 Å)", "Ta3": "8 Ru (2 at 2.68 and 6 at 2.70 Å) and 6 Ta (2 at 3.10, 2 at 3.13 and 2 at 3.20 Å)", "Ru1": "6 Ta (2 at 2.63, 2 at 2.68 and 2 at 2.70 Å), 2 Cu at 2.71 Å and 6 Ru (1 at 3.12 and 5 at 3.14 Å)", "Ru2": "7 Ta at 2.70 to 2.75 Å, 1 Cu at 2.73 Å and 6 Ru (2 at 3.07, 1 at 3.11 and 3 at 3.14 Å)", "Cu": "8 Ru (4 at 2.71 and 4 at 2.73 Å) and 6 Ta (4 at 3.05 and 2 at 3.13 Å)"}, "lowest_mixture_of_other_formulas": [{"formula": "TaRu", "space_group": "P2/m", "share_of_atoms": 0.583, "formation_energy_eV_per_atom": -0.429, "structure_is_from": "our own calculations"}, {"formula": "Ta3Ru5", "space_group": "Pbam", "share_of_atoms": 0.333, "formation_energy_eV_per_atom": -0.401, "structure_is_by_analogy": true}, {"formula": "Cu", "share_of_atoms": 0.083}], "energy_above_that_mixture_meV_per_atom": 6}, "notes_on_the_results": {"notes": ["The relaxed crystal is itself among the listed phases, one from Alexandria.", "No lower state came from starting with parallel or opposed spins."]}, "run_times": {"relaxation_and_ground_state": ["The learned potential PET-MAD, first guess at the structure, which DFT may not use (12 atoms): 20 s on 4 vCPUs (AMD EPYC).", "r²SCAN single point, 12 runs: from 6 s (12 atoms, 48 k-points, spin-polarised) to 2.2 min (24 atoms, 96 k-points, spin-polarised, light settings) on 4 vCPUs, summing to 8.1 min.", "r²SCAN relaxation (12 atoms, 192 k-points, 5 steps): 31 s on 4 vCPUs (Intel Xeon 6975P-C).", "r²SCAN single point with band energies (12 atoms, 243 k-points, bands at 220 k-points): 35 s on 4 vCPUs (Intel Xeon).", "r²SCAN single point with density of states (12 atoms, 135 k-points, 1,080-point k-mesh for the density of states): 36 s on 4 vCPUs (Intel Xeon 6975P-C).", "r²SCAN+SOC single point with density of states (12 atoms, 135 k-points, 1,080-point k-mesh for the density of states): 47 s on 16 vCPUs (AMD EPYC).", "Together these used 53 vCPU-minutes."]}}